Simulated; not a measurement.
{"reaction": "[Y(H₂O)₈]³⁺ + NH₂OH ⇌ [Y(NH₂OH)(H₂O)₇]³⁺ + H₂O", "what": "Binding of NH₂OH, to give Y(III) with 1 × hydroxylamine, at a net charge of +3", "ligand": {"name": "hydroxylamine", "as_a_neutral_molecule": "NH₂OH", "SMILES_without_its_movable_protons,_and_with_its_donors_numbered": "[NH2:1][O-:2]"}, "about": "An equilibrium in water at 25 °C and infinite dilution, of the sort that decides what wet etches, cleans and polishes dissolve and keep in solution. A complex here has one central atom, and is given in its lowest form found, with whatever number of bound waters that has. Ions and ligands are crossed to fill series, so many of these species would really precipitate, polymerise or react further, or form too slowly to be seen, and none of that is considered.", "series": ["Binding of NH₂OH, to give M(III) with 1 × hydroxylamine, at a net charge of +3", "Binding of L, with a charge of 0, to give Y(III) with 1 × L, at a net charge of +3", "Binding of NH₂OH, to give Y(III) with n × hydroxylamine, at a net charge of +3"], "method": {"solvent": "There are two models of the water, both inside a continuum. The fuller one gives each solute 12 explicit outer waters, beyond any that are bound to its centre. The other has no outer waters. The continuum has no hydrogen bonds, and hydrates small or highly charged ions too weakly, so without outer waters a reaction that neutralises charge is often too favourable by many powers of ten.", "structures": "The learned potential OrbMol-v2, with a cheap continuum and corrections from DFT, searched the number of bound waters, the donors, the protons' places, the shape and the conformation. The lowest forms were then relaxed in B3LYP-D4 by PySCF, in C-PCM water with SMD's radii, with def2-SVP on H to F, def2-TZVP on heavier atoms (less the main groups' f functions), and diffuse functions on N, chalcogens and halogens. They were ranked by their free energy in ωB97M-V, the main method, less 8 kJ/mol for each bound water, which is our estimate of its gain from outer waters. The lowest was given outer waters, as were any close second and any likely form with one or two more bound waters, which may last only among outer ones. The lowest of those was then taken, by that method and the potential's vibrations, or by DFT's own where those were in doubt. It's used in every method. The model with no outer waters uses the form from which that cluster was begun, which needn't be its own lowest. Except under its clusters, a species is described below as it is with no outer waters.", "outer_waters": "The learned potential searched about 250 arrangements of the outer waters on that form, and B3LYP-D4 relaxed the whole of the likeliest cluster in which the solute keeps its protons and ligands. Its vibrations are from one-sided differences of DFT's forces, less the potential's estimate of their anharmonic error. A solute X has the chemical potential of X(H₂O)₁₂, less that of (H₂O)₁₂ at a twelfth of the liquid's concentration. One minimum so stands for the liquid's many arrangements. Bound waters may come off as it relaxes, which leaves more than 12 outer ones, and those further ones are subtracted at water's own chemical potential. The solute's conformation isn't searched again among the waters, so it may keep an inner hydrogen bond that they would really open. A free ligand, or an ion with only water's ligands, usually has the mean of two or three independent searches. Any CCSD(T) value with outer waters is ωB97M-V's, plus what CCSD(T) changes in the reaction without them, in which each proton is for this counted as H₃O⁺ less H₂O. There is none if a species has another form among the waters.", "free_energies": "All methods share the terms for nuclear motion: a rigid rotor with B3LYP-D4's unscaled harmonic vibrations, from differences of its forces, with Grimme's free-rotor entropy for modes under about 100 cm⁻¹. Small imaginary wavenumbers, which waters' nearly free turns often give, count as real. The terms include the spin's multiplicity and the symmetry number, which for a complex and its clusters is that of its donors on the nearest ideal polyhedron, halved if it's chiral and its ligand isn't. A linear complex has the whole molecule's, if that is larger. Other forms, conformers and orbital degeneracy aren't counted. Solutes are at 1 mol/L, and water is the pure liquid.", "energies": "Final energies are single points by PySCF, in the def2-TZVPD basis with density fitting, in SMD's continuum of water at 25 °C, with SMD18's radii for Br and I and at least 2 Å for each metal. Elements past Kr have def2's scalar-relativistic core potentials, and there is no other relativity, no spin–orbit coupling and no counterpoise correction. The second continuum is C-PCM, with 1.2 times the van der Waals radii (1.32 Å for H, and at least 2.4 Å for metals) and no surface tensions. The values in a vacuum are on the same structures. There most ions with two or more negative charges don't bind their last electrons, which only the basis holds in. CCSD(T) is a composite estimate of its basis limit in a vacuum, with ωB97M-V's solvation energy added: Hartree–Fock in quadruple zeta, MP2's correlation extrapolated from triple and quadruple zeta (both by PySCF), and Psi4's DLPNO-CCSD(T) less its local MP2 in triple zeta, with its normal cut-offs, but for a tight one on pairs and looser ones on triples. The bases are jun-cc-pV(n+d)Z for H, B to F and Al to Cl, cc-pwCVnZ for the d block, and aug-cc-pwCVnZ less its highest diffuse shell for the heavier p block, with core potentials from Cu on. The d block's outer cores and the heavier p block's d shells are correlated, and other cores are frozen. On 14 small reactions of ours, the local approximation was 0.014 eV (0.6% of their mean size) from canonical CCSD(T) on average, and at most 0.04 eV (3%), and bound every complex a little too weakly.", "water": "With outer waters, a water molecule's chemical potential is the step from (H₂O)₁₂ to (H₂O)₁₃, by the means of about 16 searches of each. Without them, it's that of one molecule in the continuum, at 55.34 mol/L.", "properties": "Charges, spins and Wiberg's bond orders are of ωB97M-V's orbitals in SMD, in intrinsic atomic orbitals that are built on the free atoms' Hartree–Fock orbitals. The frontier levels are that calculation's too, where the lowest empty one is often a diffuse state, and the dipole is about the centre of mass.", "tests": "Of 464 species that were searched again with twice the starts, 13 came out over 14 kJ/mol lower with outer waters, which is 2.5 powers of ten in a constant, and 13 as much higher. The largest fall was 25 kJ/mol. Of 925 searches of outer waters on ions that had several, 1 ended over 25 kJ/mol above their middle one, or the lower of two. Such a stray is left out, but wouldn't be noticed in a complex with a ligand, which nearly always has only one. In 189 reactions with no outer waters, ωB97M-V/def2-QZVPPD was 2.9 kJ/mol from the main method on average (4.2% of their free energies' mean size). In 189 reactions with no outer waters, ωB97M-V by Psi4 was 0.9 kJ/mol from the main method on average (1.3% of their free energies' mean size).", "runs": "The runs below include those on rival forms, whose warnings needn't apply to the forms that are used."}, "results": [{"model": "with 12 outer waters", "equation": "[Y(H₂O)₈]³⁺ + NH₂OH ⇌ [Y(NH₂OH)(H₂O)₇]³⁺ + H₂O", "known_error": "Against 553 binding constants that were measured, or follow from measured constants, ωB97M-V's values with 12 outer waters were 2.5 powers of ten off on average (50% of their mean size), with a mean error of +1.8. The other methods' average misses were: PBE0-D3(BJ) 3.3, r²SCAN-D4 2.9, CCSD(T) 2.5 (on 131). Between like-charged cases that differ only in the ion or the ligand, the 2741 changes were off by 67% of their measured mean size, and 92% of the 1754 of a power of ten or more had the right sign. Within one oxidation state, the 2708 changes were off by 67% of their measured mean size, and 92% of the 1736 of a power of ten or more had the right sign. The check of ωB97M-V, whose marks were 2 powers of ten, 50% and 85%, was missed. For the 270 with a ligand that we class, like this one, as binding by one donor, the mean error was +0.3, with a standard deviation of 1.9. For the 5 with this ion, the mean error was +0.7, with a standard deviation of 1.1. Too few have this case's charges or this ligand to give an error for those.", "scatter": "Independent searches of one solute's outer waters scatter by about 6 kJ/mol, which here is a standard deviation of about 1.4 in the value.", "log₁₀ K of binding": {"ωB97M-V": 3.3, "PBE0-D3(BJ)": 4.6, "r²SCAN-D4": 4.3, "CCSD(T)": 3.4}, "agreement": "The 4 methods agree in sign, and span 1.3, or 39% of ωB97M-V's value. They share the structures and the model of the water, whose errors aren't in that spread."}, {"model": "with no outer waters", "equation": "[Y(H₂O)₈]³⁺ + NH₂OH ⇌ [Y(NH₂OH)(H₂O)₇]³⁺ + H₂O", "known_error": "Against 553 binding constants that were measured, or follow from measured constants, ωB97M-V's values with no outer waters were 9.3 powers of ten off on average (185% of their mean size), with a mean error of +9.3. The other methods' average misses were: PBE0-D3(BJ) 10.0, r²SCAN-D4 10.1, LC-ωPBE-D3(BJ) 10.4, CCSD(T) 9.1 (on 188). Between like-charged cases that differ only in the ion or the ligand, the 2741 changes were off by 121% of their measured mean size, and 93% of the 1754 of a power of ten or more had the right sign. Within one oxidation state, the 2708 changes were off by 120% of their measured mean size, and 93% of the 1736 of a power of ten or more had the right sign. The check of ωB97M-V, whose marks were 2 powers of ten, 50% and 85%, was missed. For the 270 with a ligand that we class, like this one, as binding by one donor, the mean error was +6.9, with a standard deviation of 5.1. For the 5 with this ion, the mean error was +8.9, with a standard deviation of 4.3. Too few have this case's charges or this ligand to give an error for those.", "log₁₀ K of binding": {"ωB97M-V": 0.1, "PBE0-D3(BJ)": 1.1, "r²SCAN-D4": 1.2, "LC-ωPBE-D3(BJ)": 0.8, "CCSD(T)": 0.2}, "agreement": "The 5 methods agree in sign, and span 1.1. They share the structures and the model of the water, whose errors aren't in that spread.", "in_another_continuum": {"ωB97M-V in C-PCM": 0.9}}], "free_energy's_parts_kJ_per_mol": {"ωB97M-V energy in a vacuum": -65.4, "ωB97M-V SMD solvation": 39.0, "B3LYP-D4 nuclear motion, with spin and symmetry": 25.5, "total with no outer waters": -0.8, "ωB97M-V change to the model with outer waters": -18.1, "total with 12 outer waters": -18.9}, "species": [{"species": "[Y(H₂O)₈]³⁺", "spin": "singlet", "coordination_number": 8, "shape": "square antiprismatic", "bonds_to_the_centre": [{"donor": "H₂O", "B3LYP-D4_lengths_Å": [2.389, 2.391, 2.397, 2.399, 2.399, 2.401, 2.405, 2.406], "ωB97M-V_bond_orders": [0.32, 0.32, 0.32, 0.32, 0.32, 0.32, 0.31, 0.31]}], "ωB97M-V_charges_e": {"Y": 1.52, "H₂O, on average": 0.18}, "most_positive_proton": {"on": "O", "ωB97M-V_charge_e": 0.436, "B3LYP-D4_bond_length_Å": 0.971}, "ωB97M-V_levels_eV": {"highest filled": -12.444, "lowest empty": 0.208}, "ωB97M-V_dipole_D": 4.04, "ωB97M-V_SMD_solvation_energy_kJ_per_mol": -1834.4, "CCSD_T1_diagnostic": 0.0097, "B3LYP-D4_zero_point_energy_kJ_per_mol": 503.0, "symmetry_number": 8, "searched": {"relaxations by the learned potential": 264, "constitutions ranked by DFT": 12, "forms that DFT began to relax": 6}, "other_forms": [{"form": "[Y(H₂O)₉]³⁺", "spin": "singlet", "shape": "tricapped trigonal prismatic", "donors": {"H₂O": 9}, "free_energy_above_it_with_no_outer_waters_kJ_per_mol": {"ωB97M-V": 13.3, "PBE0-D3(BJ)": 19.5, "r²SCAN-D4": 11.7, "LC-ωPBE-D3(BJ)": 20.9}}], "forms_compared_with_outer_waters": {"about": "Each is from its own search, and as DFT left it. Their free energies are by ωB97M-V and the learned potential's vibrations, and are unsure by about 10 kJ/mol. ", "forms": [{"form": "[Y(H₂O)₈]³⁺", "spin": "singlet", "shape": "square antiprismatic", "donors": {"H₂O": 8}, "free_energy_kJ_per_mol": 0}, {"form": "[Y(H₂O)₉]³⁺", "spin": "singlet", "shape": "tricapped trigonal prismatic", "donors": {"H₂O": 9}, "free_energy_kJ_per_mol": 8}]}, "its_clusters_with_outer_waters": [{"hydrogen_bonds_given_to_the_outer_waters": 13, "hydrogen_bonds_taken_from_them": 3, "ωB97M-V_charge_on_them_e": 0.74, "B3LYP-D4_bonds_to_the_centre_Å": {"H₂O": [2.378, 2.38, 2.394, 2.396, 2.405, 2.412, 2.413, 2.464]}, "ωB97M-V_chemical_potential_less_that_with_no_outer_waters_kJ_per_mol": -17.4}, {"hydrogen_bonds_given_to_the_outer_waters": 15, "hydrogen_bonds_taken_from_them": 4, "ωB97M-V_charge_on_them_e": 0.79, "B3LYP-D4_bonds_to_the_centre_Å": {"H₂O": [2.383, 2.395, 2.408, 2.412, 2.413, 2.431, 2.438, 2.44]}, "ωB97M-V_chemical_potential_less_that_with_no_outer_waters_kJ_per_mol": -18.0}]}, {"species": "NH₂OH", "spin": "singlet", "the_ligands'_movable_protons_are_on": {"O on N": 1}, "most_positive_proton": {"on": "O", "ωB97M-V_charge_e": 0.421, "B3LYP-D4_bond_length_Å": 0.969}, "ωB97M-V_most_negative_donor's_charge_e": -0.55, "ωB97M-V_levels_eV": {"highest filled": -10.035, "lowest empty": 1.509}, "ωB97M-V_dipole_D": 0.78, "ωB97M-V_SMD_solvation_energy_kJ_per_mol": -21.9, "CCSD_T1_diagnostic": 0.0104, "B3LYP-D4_zero_point_energy_kJ_per_mol": 104.1, "symmetry_number": 1, "searched": {"relaxations by the learned potential": 132, "constitutions ranked by DFT": 2, "forms that DFT began to relax": 3}, "its_clusters_with_outer_waters": [{"hydrogen_bonds_given_to_the_outer_waters": 2, "hydrogen_bonds_taken_from_them": 2, "ωB97M-V_charge_on_them_e": -0.06, "ωB97M-V_chemical_potential_less_that_with_no_outer_waters_kJ_per_mol": 6.5}, {"hydrogen_bonds_given_to_the_outer_waters": 2, "hydrogen_bonds_taken_from_them": 2, "ωB97M-V_charge_on_them_e": -0.05, "ωB97M-V_chemical_potential_less_that_with_no_outer_waters_kJ_per_mol": 9.8}, {"hydrogen_bonds_given_to_the_outer_waters": 1, "hydrogen_bonds_taken_from_them": 2, "ωB97M-V_charge_on_them_e": -0.06, "ωB97M-V_chemical_potential_less_that_with_no_outer_waters_kJ_per_mol": 15.2}]}, {"species": "[Y(NH₂OH)(H₂O)₇]³⁺", "spin": "singlet", "coordination_number": 8, "shape": "square antiprismatic", "bonds_to_the_centre": [{"donor": "O on N of NH₂OH", "B3LYP-D4_lengths_Å": [2.262], "ωB97M-V_bond_orders": [0.5]}, {"donor": "H₂O", "B3LYP-D4_lengths_Å": [2.398, 2.408, 2.41, 2.412, 2.417, 2.432, 2.47], "ωB97M-V_bond_orders": [0.32, 0.31, 0.32, 0.3, 0.31, 0.29, 0.28]}], "ωB97M-V_charges_e": {"Y": 1.47, "NH₂OH": 0.28, "H₂O, on average": 0.18}, "the_ligands'_movable_protons_are_on": {"amine N": 1}, "most_positive_proton": {"on": "O", "ωB97M-V_charge_e": 0.435, "B3LYP-D4_bond_length_Å": 0.97}, "ωB97M-V_levels_eV": {"highest filled": -10.802, "lowest empty": 0.257}, "ωB97M-V_dipole_D": 6.88, "ωB97M-V_SMD_solvation_energy_kJ_per_mol": -1786.5, "CCSD_T1_diagnostic": 0.0104, "B3LYP-D4_zero_point_energy_kJ_per_mol": 558.9, "symmetry_number": 1, "searched": {"relaxations by the learned potential": 176, "constitutions ranked by DFT": 23, "forms that DFT began to relax": 9}, "other_forms": [{"form": "[Y(NH₂OH)(H₂O)₈]³⁺", "spin": "singlet", "shape": "tricapped trigonal prismatic", "donors": {"O on N of NH₂OH": 1, "H₂O": 8}, "the_ligands'_movable_protons_are_on": {"amine N": 1}, "free_energy_above_it_with_no_outer_waters_kJ_per_mol": {"ωB97M-V": 9.7, "PBE0-D3(BJ)": 16.1, "r²SCAN-D4": 8.3, "LC-ωPBE-D3(BJ)": 17.2}}, {"form": "[Y(NH₂OH)(H₂O)₆]³⁺", "spin": "singlet", "shape": "capped octahedral", "donors": {"O on N of NH₂OH": 1, "H₂O": 6}, "the_ligands'_movable_protons_are_on": {"amine N": 1}, "free_energy_above_it_with_no_outer_waters_kJ_per_mol": {"ωB97M-V": 7.1, "PBE0-D3(BJ)": 1.8, "r²SCAN-D4": 8.5, "LC-ωPBE-D3(BJ)": 0.9}}], "B3LYP-D4_harmonic_wavenumbers_cm⁻¹": "38 51 79 81 90 95 99 109 118 120 123 133 136 140 143 153 156 163 171 202 218 232 239 244 246 259 268 272 277 282 293 301 303 308 320 340 384 391 458 466 480 488 493 513 539 1083 1202 1207 1522 1558 1567 1570 1572 1572 1572 1578 1585 1600 3288 3400 3448 3749 3751 3754 3755 3757 3758 3758 3826 3830 3831 3834 3835 3836 3836", "B3LYP-D4_atoms_Å": "Y 0.000 0.000 0.000; N 0.751 1.173 2.942; O 1.251 0.792 1.711; H -0.107 0.631 3.164; H 0.508 2.176 2.960; O -1.412 1.895 0.472; O 0.126 -0.723 -2.318; O 0.793 1.880 -1.278; O 2.333 -0.459 -0.435; O -2.213 -0.591 -0.754; O 0.224 -2.367 0.318; O -1.257 -0.573 2.047; H 1.446 1.008 3.685; H -1.071 2.638 0.996; H -2.311 1.732 0.798; H 0.828 -0.350 -2.874; H 0.150 -1.681 -2.476; H 0.502 2.779 -1.057; H 1.750 1.938 -1.431; H 2.570 -1.198 -1.019; H 2.909 -0.535 0.343; H -2.834 -1.004 -0.133; H -2.314 -1.070 -1.592; H -0.570 -2.924 0.305; H 0.889 -2.837 -0.211; H -2.188 -0.302 2.106; H -1.230 -1.493 2.355", "forms_compared_with_outer_waters": {"about": "Each is from its own search, and as DFT left it. Their free energies are by ωB97M-V and the learned potential's vibrations, and are unsure by about 10 kJ/mol. ", "forms": [{"form": "[Y(NH₂OH)(H₂O)₇]³⁺", "spin": "singlet", "shape": "square antiprismatic", "donors": {"O on N of NH₂OH": 1, "H₂O": 7}, "the_ligands'_movable_protons_are_on": {"amine N": 1}, "free_energy_kJ_per_mol": 0}, {"form": "[Y(NH₂OH)(H₂O)₈]³⁺", "spin": "singlet", "shape": "tricapped trigonal prismatic", "donors": {"O on N of NH₂OH": 1, "H₂O": 8}, "the_ligands'_movable_protons_are_on": {"amine N": 1}, "free_energy_kJ_per_mol": 12}]}, "its_clusters_with_outer_waters": [{"hydrogen_bonds_given_to_the_outer_waters": 14, "hydrogen_bonds_taken_from_them": 4, "ωB97M-V_charge_on_them_e": 0.67, "B3LYP-D4_bonds_to_the_centre_Å": {"O on N of NH₂OH": [2.429], "H₂O": [2.376, 2.383, 2.394, 2.411, 2.438, 2.445, 2.448]}, "ωB97M-V_chemical_potential_less_that_with_no_outer_waters_kJ_per_mol": -34.3}], "the_first_cluster's_B3LYP-D4_atoms_Å": "Y 0.000 0.000 0.000; N 0.075 1.672 2.842; O 0.965 1.133 1.920; H -0.739 1.027 2.919; H -0.261 2.599 2.537; O -1.388 1.915 0.227; O 0.261 -0.658 -2.286; O 1.164 1.775 -1.213; O 2.319 -0.518 0.172; O -2.175 -0.619 -0.836; O 0.112 -2.428 0.184; O -1.269 -0.525 2.027; H 0.521 1.777 3.765; H -0.985 2.813 0.297; H -2.264 1.979 0.668; H 1.058 -0.346 -2.767; H 0.083 -1.569 -2.620; H 0.593 2.428 -1.695; H 1.695 2.323 -0.585; H 2.866 -0.959 -0.520; H 2.607 -0.856 1.045; H -2.888 -0.531 -0.162; H -2.221 -1.564 -1.114; H -0.700 -2.855 -0.172; H 0.853 -2.856 -0.312; H -2.239 -0.660 1.922; H -0.889 -1.308 2.497; O 0.193 -2.634 2.966; H 0.232 -2.801 2.000; H 1.008 -2.109 3.130; O -3.842 2.281 1.487; H -4.477 2.823 0.992; H -3.791 2.688 2.367; O -2.028 -3.304 -1.315; H -1.456 -3.472 -2.100; H -2.703 -3.999 -1.293; O -0.261 3.801 -2.340; H -0.350 4.205 -1.449; H -1.166 3.577 -2.606; O -0.166 4.367 0.381; H -0.466 5.073 0.973; H 0.758 4.150 0.646; O -0.044 -3.270 -3.132; H 0.754 -3.573 -2.633; H 0.085 -3.535 -4.055; O 3.722 -1.589 -1.911; H 4.690 -1.597 -1.875; H 3.466 -0.845 -2.508; O 2.002 -3.642 -1.395; H 2.444 -4.467 -1.145; H 2.715 -2.998 -1.619; O 2.256 3.173 0.848; H 3.168 3.351 1.121; H 1.929 2.395 1.379; O 2.392 -0.916 2.925; H 3.091 -0.673 3.550; H 1.904 -0.078 2.708; O 2.604 0.524 -3.184; H 2.259 1.163 -2.516; H 2.725 1.016 -4.009; O -3.885 -0.429 1.310; H -4.702 -0.915 1.498; H -4.075 0.528 1.444"}], "run_times": ["a search by a learned potential (OrbMol-v2, with a cheap continuum), with single points by B3LYP-D4 in C-PCM water in PySCF, 3 runs (3 to 31 atoms): 18 to 387 s each on 8 vCPUs (AMD EPYC).", "relaxation of the likeliest forms by B3LYP-D4 in C-PCM water, in PySCF, 2 runs (28 to 30 atoms): 344 to 905 s each on 8 vCPUs (AMD EPYC).", "a search by a learned potential (OrbMol-v2, with a cheap continuum), with single points and forces by B3LYP-D4 in C-PCM water in PySCF, 2 runs (31 to 33 atoms): 241 to 885 s each on 8 vCPUs (AMD EPYC, Intel Xeon).", "relaxation of the likeliest forms by B3LYP-D4 in C-PCM water, in PySCF, 2 runs (3 to 5 atoms): 17 to 33 s each on 4 vCPUs (AMD EPYC).", "vibrations by B3LYP-D4 in C-PCM water, in PySCF, 2 runs (3 to 5 atoms): 5 to 11 s each on 4 vCPUs (AMD EPYC).", "def2-TZVPD single points in PySCF, in four functionals in SMD water, and in ωB97M-V also in C-PCM and a vacuum, 12 runs (3 to 30 atoms): 11 to 1,600 s each on 4 vCPUs (AMD EPYC, Intel Xeon).", "vibrations by B3LYP-D4 in C-PCM water, in PySCF, 6 runs (24 to 30 atoms): 566 to 1,614 s each on 16 vCPUs (AMD EPYC, Intel Xeon).", "a search of outer waters by a learned potential (OrbMol-v2, with a cheap continuum), 9 runs (41 to 66 atoms): 557 to 1,340 s each on 32 vCPUs (AMD EPYC, Intel Xeon).", "relaxation with outer waters by B3LYP-D4 in C-PCM water, in PySCF, 8 runs (41 to 64 atoms): 406 to 1,132 s each on 16 vCPUs (AMD EPYC).", "def2-TZVPD single points in PySCF, in three functionals in SMD water, 6 runs (61 to 66 atoms): 962 to 1,363 s each on 32 vCPUs (AMD EPYC, Intel Xeon).", "vibrations with outer waters by B3LYP-D4 in C-PCM water, in PySCF, 12 runs (41 to 63 atoms): 809 to 2,984 s each on 32 vCPUs (AMD EPYC, Intel Xeon).", "def2-TZVPD single points in PySCF, in three functionals in SMD water, 3 runs (41 atoms): 702 to 901 s each on 8 vCPUs (AMD EPYC, Intel Xeon).", "relaxation of the likeliest forms by B3LYP-D4 in C-PCM water, in PySCF (33 atoms): 741 s on 16 vCPUs (AMD EPYC).", "relaxation with outer waters by B3LYP-D4 in C-PCM water, in PySCF (66 atoms): 1,812 s on 32 vCPUs (AMD EPYC)."]}